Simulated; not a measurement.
{"formula": "SnO2", "space_group": "P4_2/mnm", "property": "Seebeck coefficient against doping and temperature", "of": {"carriers": "holes"}, "method": {"name": "Boltzmann equation at a constant relaxation time, on r²SCAN's bands with spin–orbit coupling", "program": "The DFT code and BoltzTraP2 26.3.1"}, "notes": ["BoltzTraP2 interpolated the bands from 99 k-points that symmetry leaves distinct, and misses further points near the edges by about 1 meV.", "Each mass is that of one parabolic band with as many holes and the same conductivity or Seebeck coefficient.", "The values without an axis are for grains of all orientations side by side.", "While one sign of carrier conducts, the coefficient depends on how the relaxation time changes with energy, and not on its length. The second set of values has scattering in proportion to the density of states, which in doped crystals missed measurements by more, nearly always falling short, and sometimes had the wrong sign.", "Doping only moves the Fermi level in the static crystal's bands, which is crude at 10²¹ per cm³. Phonon drag and polarons are left out, and whether the crystal can be so doped or so heated isn't calculated.", "The remaining notes are on the crystal's structure and ground state.", "The gap of an oxide of Zn, Cd, In or tetravalent Sn in r²SCAN is often half the real one."], "caution": "Some of these results are doubtful; see the notes after them.", "values": {"net_doping_per_cm3": [1e+18, 1e+19, 1e+20, 1e+21], "seebeck_coefficient_microvolt_per_K": {"300 K": [546, 349, 166, 51], "600 K": [643, 446, 253, 101], "900 K": [707, 509, 315, 147]}, "seebeck_coefficient_with_scattering_by_density_of_states_microvolt_per_K": {"300 K": [488, 293, 118, 18], "600 K": [580, 382, 192, 43], "900 K": [634, 436, 242, 72]}, "seebeck_coefficient_by_axis_microvolt_per_K": {"a": {"300 K": [545, 349, 166, 49], "600 K": [641, 444, 251, 96], "900 K": [702, 504, 309, 140]}, "c": {"300 K": [546, 349, 167, 56], "600 K": [648, 451, 259, 112], "900 K": [719, 522, 328, 164]}}, "conductivity_over_relaxation_time_1e18_per_ohm_m_s": {"300 K": [0.018, 0.18, 1.7, 14], "600 K": [0.016, 0.16, 1.5, 13], "900 K": [0.014, 0.14, 1.4, 12]}, "conductivity_over_relaxation_time_by_axis_1e18_per_ohm_m_s": {"a": {"300 K": [0.019, 0.19, 1.9, 15], "600 K": [0.017, 0.17, 1.7, 14], "900 K": [0.015, 0.15, 1.5, 12]}, "c": {"300 K": [0.014, 0.14, 1.4, 12], "600 K": [0.013, 0.13, 1.3, 11], "900 K": [0.012, 0.12, 1.2, 11]}}, "undoped_seebeck_coefficient_microvolt_per_K": {"900 K": -814}, "undoped_seebeck_coefficient_with_scattering_by_density_of_states_microvolt_per_K": {"900 K": -1003}, "undoped_seebeck_coefficient_by_axis_microvolt_per_K": {"a": {"900 K": -782}, "c": {"900 K": -871}}, "undoped_conductivity_over_relaxation_time_1e18_per_ohm_m_s": {"900 K": 9e-05}, "undoped_conductivity_over_relaxation_time_by_axis_1e18_per_ohm_m_s": {"a": {"900 K": 8.6e-05}, "c": {"900 K": 9.9e-05}}, "undoped_carriers_of_each_sign_per_cm3": {"900 K": 690000000000000.0}, "fermi_level_below_the_valence_band_top_eV": {"300 K": [-0.1, -0.04, 0.04, 0.2], "600 K": [-0.26, -0.14, -0.01, 0.19], "900 K": [-0.44, -0.26, -0.08, 0.16]}, "conductivity_mass_in_electron_masses": {"300 K": [1.6, 1.6, 1.6, 2.1], "600 K": [1.8, 1.8, 1.8, 2.2], "900 K": [2.0, 2.0, 2.1, 2.4]}, "seebeck_mass_in_electron_masses": {"300 K": [1.5, 1.5, 1.5, 1.7], "600 K": [1.6, 1.6, 1.6, 1.8], "900 K": [1.7, 1.8, 1.8, 2.0]}, "highest_power_factor_over_relaxation_time_1e10_W_per_m_K2_s": {"300 K": 4.8, "600 K": 13, "900 K": 26}, "doping_at_that_power_factor_per_cm3": {"300 K": 2e+20, "600 K": 6e+20, "900 K": 1e+21}, "seebeck_coefficient_at_that_power_factor_microvolt_per_K": {"300 K": 130, "600 K": 131, "900 K": 147}, "gap_of_these_bands_eV": 1.77}, "structure": {"cell": {"a": 4.76, "c": 3.201}, "sites": [["Sn", "2a", 0, 0, 0], ["O", "4f", 0.3059, 0.3059, 0]], "relaxed_in": "r²SCAN", "starting_structure": "a calculated one from the Materials Project"}, "ground_state": {"method": "r²SCAN", "program": "dft", "energy_above_hull_meV_per_atom": 0, "magnetic_order": "none"}, "notes_on_the_results": {"notes": ["The bands have a gap of 1.77 eV, against a gap of 1.77 eV without spin–orbit coupling.", "Within 0.3 eV of their top, the valence bands have maxima at Γ (one valley).", "The undoped values hang on the gap, and the coefficient above all on the assumption that electrons and holes have the same relaxation time. At 900 K they hold only for a perfect crystal, since a real one's defects can outnumber so few carriers. At 900 K the coefficient can be tens of μV/K off, since the sums count no state over 18 kT from the Fermi level. At 300 and 600 K the gap is too wide for the sums to give them.", "The highest power factor is sought among the dopings of 10¹⁷ to 10²¹ per cm³ that give the coefficient the carriers' own sign, and leave the Fermi level within 0.5 eV of the gap. At 900 K it is still rising at one of those limits.", "The remaining notes are on the crystal's structure and ground state.", "The crystal's relaxation began in space group Pnnm with 6 atoms in the primitive cell, and ended within 0.03 Å of the higher symmetry of space group P4_2/mnm."], "on_the_method": {"known_error": "In our only tests with gaps over 1 eV in r²SCAN, on three oxides and TiCoSb, whose gaps reach 2.2 eV, it fell short of all 14 measured coefficients, typically by a third."}}, "run_times": {"this_property": ["r²SCAN+SOC single point with band energies, 4 runs (6 atoms, 175 k-points): from 8 s (bands at 3 k-points) to 16 s (bands at 64 k-points) on 4 vCPUs (Intel Xeon), summing to 46 s.", "BoltzTraP2, band interpolation and Boltzmann transport (6 atoms, 6 bands, 99 irreducible k-points): 13 s on 4 vCPUs (AMD EPYC).", "BoltzTraP2, band interpolation and search for valleys (6 atoms, 6 bands, 99 irreducible k-points): 8 s on 4 vCPUs (AMD EPYC).", "Together these used 4.5 vCPU-minutes."]}}